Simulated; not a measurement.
{"formula": "Rb2TlZrOF5", "space_group": "I4mm", "property": "relaxed structure and formation energy", "method": {"name": "r²SCAN", "program": "our DFT code", "known_error": "On oxides and halides in our tests, it missed measured formation enthalpies by 0.07 eV per atom and volumes by 1% on average. Its competing phases and elements may have used any of our builds. Put on one zero, their energies agreed within 0.13 meV per atom in nine of ten, but about one magnetic run in fifty ended in another state."}, "notes": ["A learned potential took the relaxation's first steps, and DFT finished it. No distortion of lower symmetry was looked for, except any that an order of spins or orbitals brings, so the crystal may be unstable against one.", "The values with spin–orbit coupling rest on a further run, with no atom moved. All the others leave it out. In our tests on six compounds, our DFT code and VASP differed by 0.01 eV per atom on average in the coupling's effect on the formation energy.", "The hull is built from a list of measured and predicted phases of these elements, in the same method. Most of those were relaxed by a learned potential and then loosely by DFT, which in a few left the potential's cell as it was.", "In our tests the cohesive energies of 22 transition metals missed by 0.4 eV per atom on average, and a compound carries its elements' errors in proportion.", "Without spin–orbit coupling, which lowers free atoms of Tl, Pb, Bi and Po, the cohesive energy is too high.", "A label such as F1 counts that element's sites, in the structure's order.", "Our list of phases has no other structure of this formula, so none was compared.", "The gap of a halide in r²SCAN is typically 25 to 35% too narrow, by our tests.", "With spin–orbit coupling a gap in r²SCAN is usually too narrow, so it needn't be nearer the real one than the gap without."], "structure": {"cell": {"a": 6.629, "c": 9.349}, "sites": [["Rb", "4b", 0, 0.5, 0], ["Tl", "2a", 0, 0, 0.223], ["Zr", "2a", 0, 0, 0.7501], ["O", "2a", 0, 0, 0.952], ["F", "2a", 0, 0, 0.5197], ["F", "8c", 0.2175, 0.2175, 0.721]], "relaxed_in": "r²SCAN", "before_relaxation": {"source": "a calculated one from the Alexandria database", "space_group": "I4mm", "cell": {"a": 6.745, "c": 9.495}, "sites": [["Rb", "4b", 0, 0.5, 0], ["Tl", "2a", 0, 0, 0.2237], ["Zr", "2a", 0, 0, 0.7511], ["O", "2a", 0, 0, 0.9525], ["F", "2a", 0, 0, 0.5197], ["F", "8c", 0.2173, 0.2173, 0.7235]]}}, "values": {"formation_energy_eV_per_atom": -3.097, "energy_above_hull_meV_per_atom": 74, "cohesive_energy_eV_per_atom": 4.75, "band_gap_eV": 4.5, "gap_is_direct": false, "least_direct_gap_eV": 4.54, "density_g_per_cm3": 4.67, "volume_Å3_per_atom": 20.54, "magnetic_order": "none", "formation_energy_with_spin_orbit_eV_per_atom": -3.079, "band_gap_with_spin_orbit_eV": 4.29, "least_direct_gap_with_spin_orbit_eV": 4.29, "dimensions_of_bonding": 3, "is_polar": true, "nearest_neighbours_Å": {"Zr–O": 1.89, "Zr–F": 2.06, "Tl–O": 2.53, "Rb–F": 3.14}, "neighbours": {"Rb": "10 F (4 at 3.14, 2 at 3.32 and 4 at 3.52 Å) and 2 O at 3.34 Å [RbF₁₀O₂ cuboctahedron]", "Tl": "1 O at 2.53 Å and 5 F (4 at 2.65 and 1 at 2.77 Å) [TlOF₅ octahedron]", "Zr": "1 O at 1.89 Å and 5 F (4 at 2.06 and 1 at 2.15 Å) [ZrOF₅ octahedron, uneven bonds, angles 82 to 98°]", "O": "1 Zr at 1.89 Å, 1 Tl at 2.53 Å (Zr–O–Tl 180°) and 4 Rb at 3.34 Å", "F1": "1 Zr at 2.15 Å, 1 Tl at 2.77 Å (Zr–F–Tl 180°) and 4 Rb at 3.32 Å", "F2": "1 Zr at 2.06 Å, 1 Tl at 2.65 Å (Zr–F–Tl 172°) and 4 Rb (2 at 3.14 and 2 at 3.52 Å)"}, "shortest_distances_of_other_pairs_Å": {"Rb–Tl": 3.92}, "lowest_mixture_of_other_formulas": [{"formula": "Rb3ZrF7", "space_group": "Cm", "share_of_atoms": 0.55, "formation_energy_eV_per_atom": -3.538, "structure_is_by_analogy": true}, {"formula": "TlF", "space_group": "Pbcm", "share_of_atoms": 0.2, "formation_energy_eV_per_atom": -1.882, "structure_is_from": "the Materials Project"}, {"formula": "ZrO2", "space_group": "P2_1/c", "share_of_atoms": 0.15, "formation_energy_eV_per_atom": -3.742, "structure_is_from": "the Materials Project"}, {"formula": "RbF", "space_group": "Fm-3m", "share_of_atoms": 0.1, "formation_energy_eV_per_atom": -2.87, "structure_is_from": "the Materials Project"}], "energy_above_that_mixture_meV_per_atom": 74}, "notes_on_the_results": {"notes": ["Through its 1 O and 5 F, Tl shares corners with 6 Zr. Through its 1 O and 5 F, Zr shares corners with 6 Tl. That count leaves out Rb.", "The formation energy is relative to bcc Rb, hcp Tl, ω-Zr (lower in r²SCAN than its usual form), O₂ molecules and F₂ molecules.", "No moments survive from a start with parallel spins.", "The band gap is indirect, from the zone-boundary point k = (0.5, 0, 0.5) to a point near k = (0.38, 0, 0.02). The least direct gap lies at the zone-boundary point k = (0.5, 0, 0.5). Here k is in the reciprocal axes of the conventional cell."]}, "run_times": {"relaxation_and_ground_state": ["The learned potential PET-MAD, first guess at the structure, which DFT may not use (10 atoms): 10 s on 4 vCPUs (AMD EPYC).", "Our DFT code, r²SCAN single point, 3 runs (10 atoms): from 7 s (3×3×3 k-mesh) to 19 s (192 k-points) on 4 vCPUs (Intel Xeon), summing to 45 s.", "Our DFT code, r²SCAN relaxation (10 atoms, 75 k-points, 7 steps): 14 s on 4 vCPUs (Intel Xeon).", "Our DFT code, r²SCAN single point with band energies, 3 runs (10 atoms, 75 k-points): from 11 s (bands at 15 k-points) to 32 s (bands at 61 k-points) on 4 vCPUs (Intel Xeon), summing to 62 s.", "Our DFT code, r²SCAN+SOC single point with band energies (10 atoms, 3×3×3 k-mesh, bands at 11 k-points): 27 s on 4 vCPUs (Intel Xeon).", "Our DFT code, r²SCAN+SOC single point with band energies (10 atoms, 3×3×3 k-mesh, with a search for the band edges over many further k-points): 9 s on 16 vCPUs (Intel Xeon).", "Together these used 13 vCPU-minutes."]}}